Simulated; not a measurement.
{"formula": "Ba3In2SnBi6", "space_group": "P-3m1", "property": "plasma frequency and Fermi velocity", "method": {"name": "r²SCAN+rVV10", "program": "The DFT code and BoltzTraP2 26.3.1", "known_error": "In our tests on 28 metals, its plasma frequencies missed the measured ones by 13% in the median and were mostly too high, most of all in the magnets Fe and FeSn, at 1.7 and 2.6 times the measured."}, "notes": ["BoltzTraP2 interpolated the bands from 394 irreducible k-points. The sums over the Fermi surface are at 300 K, without spin–orbit coupling. The plasma frequency is Drude's, unscreened. All electrons are taken to have one mean free path λ, which isn't calculated. Correlations that make electrons heavier are left out."], "values": {"plasma_frequency_eV": 4.1, "rms_fermi_velocity_1e5_m_per_s": 7.98, "resistivity_times_mean_free_path_1e-16_ohm_m2": 24.3, "lowest_plasma_frequency_eV": 2.25, "highest_plasma_frequency_eV": 4.77, "resistivity_times_mean_free_path_along_best_axis_1e-16_ohm_m2": 18.6, "resistivity_times_mean_free_path_along_worst_axis_1e-16_ohm_m2": 63.7}, "structure": {"cell": {"a": 7.123, "c": 9.98}, "sites": [["Ba", "1a", 0, 0, 0], ["Ba", "2d", "1/3", "2/3", 0.3866], ["In", "2d", "1/3", "2/3", 0.9854], ["Sn", "1b", 0, 0, 0.5], ["Bi", "6i", 0.1802, 0.8198, 0.7198]], "relaxed_in": "r²SCAN+rVV10", "starting_structure": "a calculated one from the Alexandria database"}, "ground_state": {"method": "r²SCAN+rVV10", "program": "dft", "energy_above_hull_meV_per_atom": 118, "magnetic_order": "none"}, "notes_on_the_results": {"notes": ["The plasma frequency is 4.77 eV in the ab plane and 2.25 along c, with a root mean square of 4.10. On their own k-mesh, these sums have 0.37 states per eV and atom at the Fermi level.", "The resistivity times λ is 18.6 × 10⁻¹⁶ Ω m² in the ab plane and 63.7 along c, with a harmonic mean of 24.3.", "The remaining notes are on the crystal's structure and ground state.", "Spin–orbit coupling takes the ground state's density of states at the Fermi level from 0.42 to 0.50 per eV per atom."]}, "run_times": {"this_property": ["r²SCAN+rVV10 single point with band energies, 7 runs (12 atoms, 144 k-points): from 11 s (bands at 31 k-points) to 39 s (bands at 320 k-points) on 16 vCPUs (AMD EPYC), summing to 2.9 min.", "BoltzTraP2, band interpolation and Boltzmann transport, 4 runs (12 atoms, 5 bands): from 6 s (31 irreducible k-points) to 11 s (394 irreducible k-points) on 4 vCPUs (AMD EPYC), summing to 29 s.", "Together these used 48 vCPU-minutes."]}}